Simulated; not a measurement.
{"formula": "AuTeI", "space_group": "P2_1/c", "property": "relaxed structure and ground state", "method": {"name": "LAK", "program": "VASP 6.6.1", "in_general": "The crystal is relaxed with density functional theory in VASP, a plane-wave PAW code, using LAK, a meta-GGA functional, with spin. DFT starts from a learned potential's guess (PET-MAD or PET-OMat) where that lies near the starting structure, and from the starting structure too where the guess goes far. A few collinear magnetic orders are tried wherever a moment survives, and the relaxation keeps the starting symmetry unless such an order lowers it. All this is at 0 K, for perfectly ordered crystals, without zero-point energy, spin–orbit coupling, a Hubbard U or long-range dispersion forces. VASP gives the energies, forces and stresses, and our own optimiser moves the atoms and the cell, with the stress corrected for the finite cutoff.", "caveats": ["Spin–orbit coupling, which is left out, may narrow this gap. In our tests on 207 iodides, pooled over methods from PBE and r²SCAN to hybrids and G₀W₀, it took 0.2 eV off the gap in the median, and up to 0.5."]}, "values": {"volume_Å3_per_atom": 36.79, "density_g_per_cm3": 6.79, "formation_energy_eV_per_atom": -0.183, "band_gap_eV": 1.11, "least_direct_gap_eV": 1.12, "magnetic_order": "none"}, "structure": {"cell": {"a": 7.726, "b": 8.004, "c": 7.463, "beta": 106.92}, "sites": [["Au", "4e", 0.0426, 0.1365, 0.269], ["Te", "4e", 0.1544, 0.6359, 0.988], ["I", "4e", 0.3251, 0.0745, 0.1236]], "relaxed_in": "LAK", "starting_structure": "a measured one from the Crystallography Open Database", "before_relaxation": {"space_group": "P2_1/c", "cell": {"a": 7.313, "b": 7.624, "c": 7.255, "beta": 106.26}, "sites": [["Au", "4e", 0.0346, 0.1395, 0.263], ["Te", "4e", 0.172, 0.6301, 0.991], ["I", "4e", 0.3242, 0.0857, 0.1108]]}}, "measured": ["Measured at an unlisted temperature: a = 7.313 Å, b = 7.624 Å, c = 7.255 Å and β = 106.26° (Fenner and Mootz, Journal of Solid State Chemistry, 1978; COD 1510182). The relaxed volume is 13.7% larger. In the measured cell, the relaxed fractional coordinates put every atom within 0.14 Å of its measured place."], "notes_on_the_results": {"notes": ["Relaxed AuTeI: space group P2_1/c, 12 atoms in the primitive cell, 36.79 Å³ per atom, 6.79 g/cm³", "Neighbours: Au has 3 Te (1 at 2.69, 1 at 2.71 and 1 at 2.76 Å) and 1 I at 2.75 Å [AuTe₃I square, angles 75 to 101°]. Te has 3 Au (1 at 2.69, 1 at 2.71 and 1 at 2.76 Å). I has 1 Au at 2.75 Å.", "The strongest bonds, judged by their lengths, form layers, and the shortest contact between those is I–I at 3.88 Å.", "DFT ends in this structure both from the starting structure and from a learned potential's guess.", "Formation energy: −0.183 eV per atom, from fcc Au (space group Fm-3m), trigonal Te (space group P3_121) and solid I₂ (space group Cmce).", "Magnetism: no moments survive from a start with parallel spins.", "Band gap (LAK): 1.11 eV, indirect, from a point near k = (0.02, 0.33, −0.14) to a point near k = (0, 0.4, 0). At their nearest, the two edges' k-points lie 0.13 Å⁻¹ apart. The least direct gap is 1.12 eV, at a point near k = (0.03, 0.4, 0.05). Spin–orbit coupling, which is left out, may narrow this gap. In our tests on 207 iodides, pooled over methods from PBE and r²SCAN to hybrids and G₀W₀, it took 0.2 eV off the gap in the median, and up to 0.5. Here k is in the reciprocal axes of the conventional cell."]}, "run_times": {"this_calculation": ["VASP, LAK single point, 2 runs (12 atoms, 16 k-points, spin-polarised, light settings): 7.4 to 8.7 min each on 4 vCPUs (AMD EPYC).", "The learned potential PET-OMat, finite-difference Hessian to precondition DFT's relaxation, 3 runs (12 atoms): 11 to 12 s each on 4 vCPUs (AMD EPYC), summing to 34 s.", "VASP, LAK relaxation, 3 runs (12 atoms): from 8.7 min (16 k-points, 7 steps) to 11 min (48 k-points, 4 steps) on 16 vCPUs, summing to 29 min.", "VASP, LAK single point with band energies (12 atoms, 3×3×3 k-mesh, bands at 188 k-points): 16 min on 16 vCPUs (AMD EPYC).", "Together these used 13 vCPU-hours."]}}